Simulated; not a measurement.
{"formula": "In6MoO12", "space_group": "R-3", "property": "shifts of the vibrations at Γ with pressure", "method": {"name": "harmonic modes at Γ, from force constants by perturbation theory in r²SCAN, in cells with 2% less and more volume, with the shape and atoms relaxed", "program": "The DFT code, with our own scripts for the modes and their slopes", "known_error": "In our tests on 14 insulators without moments, half of 62 measured slopes, all under 10 cm⁻¹ per GPa, were met within 0.4, and nine in ten within 1.1."}, "notes": ["A Grüneisen parameter is −d ln ν/d ln V, and a slope is that times the frequency over the bulk modulus, both at zero pressure and 0 K.", "In our tests, two codes' Grüneisen parameters differed by up to 0.15 for lines above 170 cm⁻¹, and mostly by up to 0.4 for those from 90 to 150, and none under 90 was compared. For a line near 90 cm⁻¹ that pressure softens fast, they were −5.9 and −4.4.", "Polar modes are taken at their transverse frequencies.", "The remaining notes are on the crystal's structure and ground state.", "The gap in r²SCAN is typically 20 to 30% too narrow, by our tests."], "caution": "Some of these results are doubtful; see the notes after them.", "values": {"highest_mode_slope_cm-1_per_GPa": 4.5, "highest_mode_gruneisen_parameter": 0.98, "least_gruneisen_parameter_of_modes_from_50_cm-1": 0.38, "modes": [{"frequency_cm-1": 68, "symmetry": "Eu", "allowed_in": "infrared", "gruneisen_parameter": 6.5, "slope_cm-1_per_GPa": 2.6, "kinetic_energy_and_motion": "In 62%, O 31%"}, {"frequency_cm-1": 96, "symmetry": "Eg", "allowed_in": "Raman", "gruneisen_parameter": 0.6, "slope_cm-1_per_GPa": 0.3, "kinetic_energy_and_motion": "In 92%"}, {"frequency_cm-1": 97, "symmetry": "Au", "allowed_in": "infrared", "gruneisen_parameter": 1.1, "slope_cm-1_per_GPa": 0.7, "kinetic_energy_and_motion": "In 91%"}, {"frequency_cm-1": 121, "symmetry": "Ag", "allowed_in": "Raman", "gruneisen_parameter": 1.2, "slope_cm-1_per_GPa": 0.8, "kinetic_energy_and_motion": "In 73%, O 27%"}, {"frequency_cm-1": 129, "symmetry": "Ag", "allowed_in": "Raman", "gruneisen_parameter": 1.5, "slope_cm-1_per_GPa": 1.1, "kinetic_energy_and_motion": "In 98%"}, {"frequency_cm-1": 133, "symmetry": "Eg", "allowed_in": "Raman", "gruneisen_parameter": 2.0, "slope_cm-1_per_GPa": 1.6, "kinetic_energy_and_motion": "In 86%"}, {"frequency_cm-1": 137, "symmetry": "Eu", "allowed_in": "infrared", "gruneisen_parameter": 0.9, "slope_cm-1_per_GPa": 0.7, "kinetic_energy_and_motion": "In 47%, O 40%"}, {"frequency_cm-1": 178, "symmetry": "Eu", "allowed_in": "infrared", "gruneisen_parameter": 1.16, "slope_cm-1_per_GPa": 1.2, "kinetic_energy_and_motion": "In 68%, O 21%"}, {"frequency_cm-1": 181, "symmetry": "Ag", "allowed_in": "Raman", "gruneisen_parameter": 0.93, "slope_cm-1_per_GPa": 1.0, "kinetic_energy_and_motion": "In 88%"}, {"frequency_cm-1": 187, "symmetry": "Au", "allowed_in": "infrared", "gruneisen_parameter": 0.38, "slope_cm-1_per_GPa": 0.4, "kinetic_energy_and_motion": "O 54%, In 46%"}, {"frequency_cm-1": 201, "symmetry": "Eg", "allowed_in": "Raman", "gruneisen_parameter": 1.58, "slope_cm-1_per_GPa": 1.8, "kinetic_energy_and_motion": "O 55%, In 45%"}, {"frequency_cm-1": 207, "symmetry": "Au", "allowed_in": "infrared", "gruneisen_parameter": 1.37, "slope_cm-1_per_GPa": 1.6, "kinetic_energy_and_motion": "Mo 71%, In 17%"}, {"frequency_cm-1": 227, "symmetry": "Ag", "allowed_in": "Raman", "gruneisen_parameter": 1.39, "slope_cm-1_per_GPa": 1.8, "kinetic_energy_and_motion": "O 67%, In 33%"}, {"frequency_cm-1": 230, "symmetry": "Au", "allowed_in": "infrared", "gruneisen_parameter": 0.54, "slope_cm-1_per_GPa": 0.7, "kinetic_energy_and_motion": "O 52%, In 48%"}, {"frequency_cm-1": 256, "symmetry": "Eu", "allowed_in": "infrared", "gruneisen_parameter": 1.23, "slope_cm-1_per_GPa": 1.8, "kinetic_energy_and_motion": "O 74%, Mo 18%"}, {"frequency_cm-1": 265, "symmetry": "Eg", "allowed_in": "Raman", "gruneisen_parameter": 1.36, "slope_cm-1_per_GPa": 2.1, "kinetic_energy_and_motion": "In 62%, O 38%"}, {"frequency_cm-1": 288, "symmetry": "Au", "allowed_in": "infrared", "gruneisen_parameter": 2.65, "slope_cm-1_per_GPa": 4.4, "kinetic_energy_and_motion": "O 82%"}, {"frequency_cm-1": 310, "symmetry": "Eu", "allowed_in": "infrared", "gruneisen_parameter": 1.58, "slope_cm-1_per_GPa": 2.9, "kinetic_energy_and_motion": "O 48%, In 27%, Mo 25%"}, {"frequency_cm-1": 338, "symmetry": "Eg", "allowed_in": "Raman", "gruneisen_parameter": 1.21, "slope_cm-1_per_GPa": 2.4, "kinetic_energy_and_motion": "O 97%"}, {"frequency_cm-1": 341, "symmetry": "Ag", "allowed_in": "Raman", "gruneisen_parameter": 1.31, "slope_cm-1_per_GPa": 2.6, "kinetic_energy_and_motion": "O 100%"}, {"frequency_cm-1": 357, "symmetry": "Eu", "allowed_in": "infrared", "gruneisen_parameter": 1.21, "slope_cm-1_per_GPa": 2.5, "kinetic_energy_and_motion": "O 82%"}, {"frequency_cm-1": 372, "symmetry": "Au", "allowed_in": "infrared", "gruneisen_parameter": 1.96, "slope_cm-1_per_GPa": 4.2, "kinetic_energy_and_motion": "O 88%"}, {"frequency_cm-1": 403, "symmetry": "Au", "allowed_in": "infrared", "gruneisen_parameter": 0.88, "slope_cm-1_per_GPa": 2.1, "kinetic_energy_and_motion": "O 92%"}, {"frequency_cm-1": 409, "symmetry": "Eg", "allowed_in": "Raman", "gruneisen_parameter": 1.37, "slope_cm-1_per_GPa": 3.3, "kinetic_energy_and_motion": "O 93%"}, {"frequency_cm-1": 450, "symmetry": "Eg", "allowed_in": "Raman", "gruneisen_parameter": 1.27, "slope_cm-1_per_GPa": 3.3, "kinetic_energy_and_motion": "O 96%"}, {"frequency_cm-1": 453, "symmetry": "Ag", "allowed_in": "Raman", "gruneisen_parameter": 1.0, "slope_cm-1_per_GPa": 2.6, "kinetic_energy_and_motion": "O 99%"}, {"frequency_cm-1": 488, "symmetry": "Ag", "allowed_in": "Raman", "gruneisen_parameter": 1.34, "slope_cm-1_per_GPa": 3.8, "kinetic_energy_and_motion": "O 100%"}, {"frequency_cm-1": 490, "symmetry": "Eu", "allowed_in": "infrared", "gruneisen_parameter": 1.58, "slope_cm-1_per_GPa": 4.5, "kinetic_energy_and_motion": "O 93%"}, {"frequency_cm-1": 504, "symmetry": "Au", "allowed_in": "infrared", "gruneisen_parameter": 1.87, "slope_cm-1_per_GPa": 5.5, "kinetic_energy_and_motion": "O 95%"}, {"frequency_cm-1": 551, "symmetry": "Eg", "allowed_in": "Raman", "gruneisen_parameter": 1.92, "slope_cm-1_per_GPa": 6.2, "kinetic_energy_and_motion": "O 99%; stretches Mo–O"}, {"frequency_cm-1": 568, "symmetry": "Eu", "allowed_in": "infrared", "gruneisen_parameter": 1.38, "slope_cm-1_per_GPa": 4.6, "kinetic_energy_and_motion": "O 96%"}, {"frequency_cm-1": 588, "symmetry": "Eu", "allowed_in": "infrared", "gruneisen_parameter": 1.35, "slope_cm-1_per_GPa": 4.6, "kinetic_energy_and_motion": "O 95%"}, {"frequency_cm-1": 622, "symmetry": "Au", "allowed_in": "infrared", "gruneisen_parameter": 1.14, "slope_cm-1_per_GPa": 4.1, "kinetic_energy_and_motion": "O 97%"}, {"frequency_cm-1": 625, "symmetry": "Ag", "allowed_in": "Raman", "gruneisen_parameter": 1.47, "slope_cm-1_per_GPa": 5.3, "kinetic_energy_and_motion": "O 94%"}, {"frequency_cm-1": 670, "symmetry": "Eg", "allowed_in": "Raman", "gruneisen_parameter": 1.32, "slope_cm-1_per_GPa": 5.2, "kinetic_energy_and_motion": "O 98%"}, {"frequency_cm-1": 783, "symmetry": "Ag", "allowed_in": "Raman", "gruneisen_parameter": 0.98, "slope_cm-1_per_GPa": 4.5, "kinetic_energy_and_motion": "O 100%; stretches Mo–O"}], "bulk_modulus_GPa": 172, "percent_change_of_axes_for_1_percent_of_volume": {"a": 0.36, "c": 0.28}}, "structure": {"cell": {"a": 9.508, "c": 8.951}, "sites": [["In", "18f", 0.0336, 0.2497, 0.6445], ["Mo", "3a", 0, 0, 0], ["O", "18f", 0.0172, 0.1768, 0.8814], ["O", "18f", 0.0195, 0.2187, 0.3946]], "relaxed_in": "r²SCAN", "starting_structure": "a calculated one from the Alexandria database"}, "ground_state": {"method": "r²SCAN", "program": "dft", "energy_above_hull_meV_per_atom": 32, "magnetic_order": "none"}, "notes_on_the_results": {"notes": ["In its harmonic spectrum, by frozen waves, a mode at Γ or on the zone's boundary is too soft, beside the calculation's noise, to be sure of its frequency or that it's real."]}, "run_times": {"this_property": ["r²SCAN relaxation in a fixed cell, 5 runs (19 atoms, 160 k-points): from 6 s (2 steps) to 17 s (4 steps) on 16 vCPUs, summing to 53 s.", "r²SCAN DFPT Γ-point phonons with their ground state, 3 runs (19 atoms, 81 k-points): 33 to 36 s each on 16 vCPUs (AMD EPYC), summing to 1.7 min.", "Together these used 41 vCPU-minutes."]}}